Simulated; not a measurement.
{"formula": "TiNBr", "space_group": "Pmmn", "property": "refractive index and optical absorption", "method": {"name": "r²SCAN+rVV10 by independent particles, moved to HSE06's gap, without excitons, local fields, phonons or spin–orbit coupling", "program": "dft", "known_error": "In our tests on 54 crystals with direct gaps over 1.2 eV, it missed the refractive index measured below the gap by 3% on average, while Abbe numbers were about a quarter too high, and absorption near the edge was often only half the measured."}, "notes": ["Local fields would lower the index and the absorption most for light polarised perpendicular to its layers. In our tests on four layered semiconductors, that index less the one within the layers was 0.2 to 0.6 too high, so a large birefringence may be half the real one, and a small one many times too small or of the wrong sign.", "The onsets share the error of HSE06's gap. We have no test on such crystals, and in our tests on other compounds of early transition metals HSE06 was usually wider than the measured gap, mostly an edge of absorption, by 0.4 to 1.0 eV."], "caution": "Some of these results are doubtful; see the notes after them.", "values": {"refractive_index_at_long_wavelengths": 2.69, "electronic_permittivity": 7.22, "refractive_index_at_589_nm": 2.83, "refractive_index_at_589_nm_by_polarisation": {"along a": 2.85, "along b": 3.1, "along c": 2.53}, "birefringence_at_long_wavelengths": 0.543, "birefringence_at_589_nm": 0.578, "abbe_number": null, "onset_of_direct_absorption_at_1_per_μm_eV": 1.6, "onset_above_band_gap_eV": 0.0, "onset_of_direct_absorption_at_10_per_μm_eV": 3.13, "direct_absorption_at_589_nm_per_μm": 5.9, "efficiency_of_an_ideal_solar_cell_0.5_μm_thick_by_direct_absorption_percent": 30.4}, "structure": {"origin_choice": 2, "cell": {"a": 3.354, "b": 3.913, "c": 8.333}, "sites": [["Ti", "2a", 0.25, 0.25, 0.0903], ["N", "2b", 0.25, 0.75, 0.041], ["Br", "2b", 0.25, 0.75, 0.6718]], "relaxed_in": "r²SCAN+rVV10", "starting_structure": "a measured one from the Crystallography Open Database"}, "ground_state": {"method": "r²SCAN+rVV10", "program": "dft", "energy_above_hull_meV_per_atom": 0, "magnetic_order": "none"}, "notes_on_the_results": {"notes": ["Every transition is moved up by 0.71 eV, which makes the least direct gap 1.60 eV, as in HSE06. That is also its band gap.", "The transition across r²SCAN+rVV10's least direct gap, at Γ, is allowed: its Kane energy 2|p|²/m is 1.41 eV, as a mean over polarisations (4.2 along a, 0.00 along b and 0.00 along c).", "Some polarisation reaches 1 per μm at 1.60 eV, and at 3.05 eV all of them do, a spread of 1.45 eV. By axis, it is first reached at 1.60 eV along a, 1.81 eV along b and 3.05 eV along c.", "Up to 9 eV, the mean ε₂, smoothed, has peaks of 1.7 at 1.8 eV, 13 at 4.1 eV and 6.4 at 7.1 eV.", "Light of 589 nm lies above the direct gap, so the index there is the real part of a complex one, which we haven't tested and which can change fast with the wavelength. The mean index rises by 0.0772 from 656 to 486 nm, for an Abbe number of 23.7, which doesn't count, since the crystal absorbs at or near those wavelengths.", "Sunlight (AM1.5G) offers 25.4 mA/cm² above the band gap of 1.60 eV, of which a film 500 nm thick on a mirror, with no reflection at its front, absorbs 25.4. With only the radiative loss of a perfect absorber with that gap, a film's efficiency would be 30.4%.", "The remaining notes are on the crystal's structure and ground state.", "At its size, the gap in r²SCAN+rVV10 is typically 20 to 40% too narrow, by our tests, and can be under half the real one."]}, "run_times": {"this_property": ["HSE06 single point (6 atoms, 128 k-points): 9 s on 16 vCPUs (AMD EPYC).", "r²SCAN+rVV10 single point with independent-particle optics, 2 runs (6 atoms, 288 k-points): 11 s (1 k-point for the optics, 19 empty bands) and 96 s (33 empty bands) on 4 vCPUs (AMD EPYC).", "Together these used 9.5 vCPU-minutes."]}}